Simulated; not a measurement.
{"formula": "NiRuSi", "space_group": "Pnma", "property": "optical response and colour of a metal", "method": {"name": "r²SCAN", "program": "dft", "known_error": "In our tests on 21 metals, its reflectance near 633 nm missed the measured one by 4 percentage points in the median, but by 19 to 28 in copper, TiN and AuAl₂, and in an earlier test by 38 in VN."}, "notes": ["The spectrum is that of independent particles, without local fields or spin–orbit coupling. The free electrons' damping isn't calculated, but taken as 0.1 eV. The transitions between bands are smeared by 0.1 eV, and their lifetimes, which would smooth peaks and dips, are left out.", "A reflectance is a flat surface's at normal incidence, and the colour is that of its mirror reflection in daylight. They and ε are means over polarisations. The film is free-standing and has that mean ε, and the sunlight is AM1.5G. The sphere is far smaller than the wavelength, and a value for a range is a mean over photon energy.", "The lowest plasmon is taken as the first energy at which ε₁ rises through zero with an ε₂ under 2, or under 5 if that zero is sharp. The strongest peak of energy loss can lie far higher. Over 8 eV ε₁ often grazes zero, so the plasmon can be many eV wide, and another zero could have counted. Its energy hasn't been tested against measurement."], "structure": {"cell": {"a": 5.503, "b": 3.707, "c": 6.962}, "sites": [["Ni", "4c", 0.1523, 0.25, 0.0618], ["Ru", "4c", 0.0274, 0.25, 0.6886], ["Si", "4c", 0.2473, 0.25, 0.381]], "relaxed_in": "r²SCAN", "starting_structure": "a guess, made by putting other elements into another crystal's structure, and relaxing or resizing it with learned potentials"}, "values": {"unscreened_plasma_energy_of_free_electrons_eV": 2.47, "least_unscreened_plasma_energy_over_polarisations_eV": 2.42, "polarisation_of_plasmon_and_onset": "none, as they are those of the mean ε", "lowest_plasmon_eV": 22.95, "interband_onset_eV": null, "reflectance_percent": {"450 nm": 47, "550 nm": 52, "633 nm": 49, "650 nm": 49}, "permittivity_at_633_nm": {"ε1": 6.4, "ε2": 19}, "interband_ε2": {"0.5 eV": 73, "0.75 eV": 40, "1 eV": 33, "1.25 eV": 27, "1.5 eV": 24, "2 eV": 19, "3 eV": 16, "5 eV": 8.9}, "colour_CIELAB": {"L*": 77, "a*": -3, "b*": 3, "C*": 5}, "sunlight_absorbed_by_an_opaque_piece_percent": 46, "daylight_through_a_10_nm_film_percent": 22, "width_of_hyperbolic_range_eV": 0.0, "absorption_of_a_small_sphere_in_water_um2_per_um3": {"400 to 700 nm": 13, "700 to 1350 nm": 5.2}, "mean_interband_ε2_from_800_to_2500_nm": 36}, "ground_state": {"method": "r²SCAN", "program": "dft", "energy_above_hull_meV_per_atom": 0, "magnetic_order": "none"}, "notes_on_the_results": {"notes": ["The free electrons' plasma energy is 2.47 eV (2.5 along a, 2.4 along b and 2.5 along c). The mean ε₁ first rises through zero at 0.75 eV, but with an ε₂ of 42 that is too damped to count as a plasmon. The lowest zero that is sharp, or has little loss, is the plasmon at 22.95 eV.", "The mean ε₂ of the transitions between bands is already over 1 at 0.3 eV, the lowest energy that is looked at, so no onset is given. A clear window, in which it stays under 1 just above the plasmon, is looked for only where the plasmon lies under 5 eV.", "At 633 nm, by axis, ε is 0.20 + 23i along a, 12 + 13i along b and 6.8 + 21i along c. Depending on the polarisation, it reflects 56% along a, 42% along b and 50% along c, a contrast of 15 points by the unrounded values.", "The absorption of a small sphere of it in water has no strong, clear peak between 0.5 and 5 eV, but rises to 46 μm² per μm³ by 5 eV. The sphere's plasmon needs ε₁ near −3.5 and a small ε₂.", "From 2.86 eV to 3.82 eV, ε₁ is negative for one polarisation and positive for another, and that is the widest of several such stretches. But to count as hyperbolic it has to be larger in size than ε₂ in both, and no such range is 0.05 eV wide. Within that stretch it comes nearest at 3.64 eV, where ε is 0.70 + 11i along a, −1.4 + 15i along b and 2.2 + 12i along c."]}, "run_times": {"this_property": ["r²SCAN single point with independent-particle optics (12 atoms, 432 k-points, 216-point k-mesh for the optics, 165 bands, k·p interpolation between the k-points): 2.3 min on 4 vCPUs (AMD EPYC)."]}}